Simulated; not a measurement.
{"formula": "C11H13NO", "space_group": "P2_1", "property": "orbital make-up of the electronic states", "method": {"name": "r²SCAN+rVV10, with Löwdin's projections of the states", "program": "our DFT code", "known_error": "In our tests on 61 crystals, our DFT code and VASP agreed within 0.05 eV on a centre and 1 point on a share nine times in ten, but another choice of orbitals often changes a share by 10 to 60% of itself, and typically moves a centre by 0.1 eV, or by 0.3 for an early metal's d and 0.7 for a metal's p."}, "notes": ["Our DFT code projects the states on free atoms' orbitals, made orthogonal by Löwdin's method, and our own script averages over energy, so counts and shares are approximate.", "A shell's centre is the mean energy of the middle 80% of its filled states, over all its element's atoms, and its marks are the means around their 10% and 90% points. Its count includes its share of the bonds, so a formally empty shell has one too.", "What a shell has below the lowest energy that is counted, as in the 2s bands of N, O and F, is left out, so its count can be short.", "Energies are from the valence-band top, and states are counted down to −12 eV. A shell may have gaps between its marks, so its centre is a mean and needn't be a level. Weight in a distant band can pull a mark far out, and the centre too.", "The shares of the highest filled and the lowest empty state are means over any states that are degenerate with them. Those within 0.3 eV can differ, since a flatter band nearby can outweigh that state.", "The rest of the states lies in shells that aren't named, such as most elements' outer s, or in no orbital, as between the atoms.", "The remaining notes are on the crystal's structure and ground state.", "In a crystal of molecules, the gap in r²SCAN+rVV10 was typically 35 to 45% narrower than by G₀W₀ in our tests."], "structure": {"cell": {"a": 7.382, "b": 5.068, "c": 12.224, "beta": 102.31}, "sites": [["C", "2a", 0.0026, 0, 0.2302], ["C", "2a", 0.006, 0.154, 0.1364], ["C", "2a", 0.1399, 0.8138, 0.2668], ["C", "2a", 0.1474, 0.1173, 0.0791], ["C", "2a", 0.278, 0.0791, 0.5719], ["C", "2a", 0.2858, 0.778, 0.2113], ["C", "2a", 0.2854, 0.9311, 0.1161], ["C", "2a", 0.4224, 0.0385, 0.8188], ["C", "2a", 0.4098, 0.3746, 0.3317], ["C", "2a", 0.4415, 0.5916, 0.2547], ["C", "2a", 0.4809, 0.1076, 0.6171], ["H", "2a", 0.0994, 0.8019, 0.8916], ["H", "2a", 0.0467, 0.3019, 0.5057], ["H", "2a", 0.106, 0.5273, 0.7234], ["H", "2a", 0.1341, 0.6992, 0.3409], ["H", "2a", 0.1502, 0.2356, 0.0054], ["H", "2a", 0.2476, 0.4814, 0.5537], ["H", "2a", 0.272, 0.3443, 0.3461], ["H", "2a", 0.3175, 0.8978, 0.7785], ["H", "2a", 0.3505, 0.2172, 0.8363], ["H", "2a", 0.3953, 0.9076, 0.0707], ["H", "2a", 0.4513, 0.754, 0.4252], ["H", "2a", 0.4946, 0.9538, 0.8985], ["H", "2a", 0.4889, 0.1959, 0.3283], ["O", "2a", 0.2005, 0.8591, 0.5634], ["N", "2a", 0.1854, 0.3021, 0.5413]], "relaxed_in": "r²SCAN+rVV10", "starting_structure": "a measured one from the Crystallography Open Database"}, "values": {"filled_shells": {"C 2p": {"electrons_per_atom": 2.8, "centre_eV": -4.41, "lower_mark_eV": -9.0, "upper_mark_eV": -0.9}, "H 1s": {"electrons_per_atom": 0.7, "centre_eV": -5.6, "lower_mark_eV": -9.6, "upper_mark_eV": -2.6}, "O 2p": {"electrons_per_atom": 4.7, "centre_eV": -3.04, "lower_mark_eV": -7.0, "upper_mark_eV": -0.9}, "N 2p": {"electrons_per_atom": 4.2, "centre_eV": -5.38, "lower_mark_eV": -9.8, "upper_mark_eV": -1.1}}, "shares_within_0.3_eV_of_the_valence_band_top_percent": {"C 2p": 90, "O 2p": 4, "N 2p": 2, "H 1s": 2, "the rest": 1}, "shares_within_0.3_eV_of_the_conduction_band_bottom_percent": {"C 2p": 78, "O 2p": 6, "N 2p": 5, "H 1s": 3, "the rest": 9}, "shares_of_the_highest_filled_state_percent": {"C 2p": 92, "O 2p": 3, "H 1s": 2, "N 2p": 1, "the rest": 1}, "shares_of_the_lowest_empty_state_percent": {"C 2p": 75, "O 2p": 7, "N 2p": 5, "H 1s": 4, "the rest": 9}}, "ground_state": {"method": "r²SCAN+rVV10", "program": "our DFT code", "energy_above_hull_meV_per_atom": 142, "magnetic_order": "none"}, "run_times": {"this_property": ["Our DFT code, r²SCAN+rVV10 single point with density of states (52 atoms, 60 k-points, 440-point k-mesh for the density of states): 61 s on 16 vCPUs (AMD EPYC)."]}}